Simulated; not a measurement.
{"subject": "A step of wet etching: the Si–O bond of Si(OSiH₃)₂(O⁻)–OSiH₃, attacked in water by HF₂⁻, with 3 further water molecules", "context": "The cluster is a free molecule that stands for one site of SiO₂ in an alkali, with no lattice to hold it. The etchant is met in buffered and dilute HF. Clusters and etchants are crossed systematically, so this needn't be a workable etch, and one step's rate isn't a film's etch rate.", "cluster_smiles": "[O-][Si:1](O[SiH3])(O[SiH3])[O:2][SiH3]", "etchant_smiles": "[F-:3].F", "numbered_atoms": "1 is the centre, 2 leaves it, and 3 or an atom like it attacks. Protons on N, O, S and halogens are free to move, so the names are of the starting forms.", "total_charge": -2, "method": {"search": "A learned potential (OrbMol-v2), with a correction for the solvent that we fitted to DFT, searched at random for the complexes, intermediates and saddles, with protons passing directly or by way of the other molecules. It kept only paths on which the named etchant breaks the named bond, though a water may bind the centre too, and which leave the cluster's other bonds whole. So an attack by another of the molecules, on another bond or on a capping group may be faster. Most of that search ran on a quicker network that we taught to copy the potential, which then refined the lowest. All structures are closed shells, so no path by way of radicals, or of the solid's own electrons and holes, was searched.", "structures_and_vibrations": "B3LYP-D4 in PySCF, in a C-PCM continuum of water with SMD's radii (but at least 2 Å for metals), then converged the lowest candidates, followed each saddle downhill to both its ends by relaxations in short steps, and gave the vibrations, by differences of its forces. Its basis is def2-SVP on H to F, and def2-TZVP on heavier atoms without the main groups' f functions, with diffuse functions on N, chalcogens and halogens. Every structure, vibration and energy here is from DFT or beyond. ", "energies": "Final energies are single points by PySCF, in the def2-TZVPD basis with density fitting, in SMD's continuum of water at 25 °C, with SMD18's radii for Br and I and at least 2 Å for each metal. Elements past Kr have def2's scalar-relativistic core potentials, and there is no other relativity, no spin–orbit coupling and no counterpoise correction. The second continuum is C-PCM, with 1.2 times the van der Waals radii (1.32 Å for H, and at least 2.4 Å for metals) and no surface tensions. The values in a vacuum are on the same structures. There most ions with two or more negative charges don't bind their last electrons, which only the basis holds in. CCSD(T) is a composite estimate of its basis limit in a vacuum, with ωB97M-V's solvation energy added: Hartree–Fock in quadruple zeta, MP2's correlation extrapolated from triple and quadruple zeta (both by PySCF), and Psi4's DLPNO-CCSD(T) less its local MP2 in triple zeta, with its normal cut-offs, but for a tight one on pairs and looser ones on triples. The bases are jun-cc-pV(n+d)Z for H, B to F and Al to Cl, cc-pwCVnZ for the d block, and aug-cc-pwCVnZ less its highest diffuse shell for the heavier p block, with core potentials from Cu on. The d block's outer cores and the heavier p block's d shells are correlated, and other cores are frozen. On 14 small reactions of ours, the local approximation was 0.014 eV (0.6% of their mean size) from canonical CCSD(T) on average, and at most 0.04 eV (3%), and bound every complex a little too weakly.", "charges_and_bond_orders": "Charges, Wiberg's bond orders (both in intrinsic atomic orbitals) and frontier levels are ωB97M-V's in SMD. Atoms are numbered by their lines in that point's own structure, and angles are in degrees.", "free_energies": "A free energy adds to each method's energy the zero-point and thermal terms of a rigid rotor and harmonic oscillator, with Grimme's free-rotor entropy for soft modes, at 1 mol/L. Each state is the lowest arrangement that was found for it, with no symmetry number or entropy of conformers, so values are for one bond. Changes of conformer and of hydrogen bonds, the moves of protons away from an intermediate's centre or within the reactants' and products' complexes, and a metal's uptake of water are all taken to be fast.", "barriers_and_rates": "The barrier is the largest rise in free energy along the path, from the separate reactants, their complex, or any intermediate that is reached before that rise's top. B3LYP-D4, with estimated thermal terms, judges which minima off the path are so reached. But where such a minimum seemed deep enough to raise the barrier, and its way in lay within about 30 kJ/mol of that top, ωB97M-V at 25 °C settles it for all methods. Every method's barrier is along the path that is lowest by ωB97M-V, which needn't be its own lowest. Rates are Eyring's, with no tunnelling or recrossing. The continuum is that of pure water at 25 °C at every temperature, which is a rough stand-in for a hot or concentrated bath, and its own entropy is counted in the energy. Bringing molecules together costs a gas's entropy here, so a barrier from the separate reactants probably grows too fast with temperature, by roughly 15 kJ/mol in 100 K, and these rates give no reliable activation energy."}, "known_errors": "These calculations missed their check against measurements, in every method. On 31 measured rates of molecules in water, ωB97M-V's barriers are 13 kJ/mol (17%) off on average, which is over a hundredfold in rate. It orders 49 of 53 clearly different pairs of molecules' rates rightly, but its differences are about as far off as the measured ones are large. Against 19 etch rates of Si, Ge and their compounds, each taken as one site's barrier, it's 27 kJ/mol (30%) off, and orders only 16 of 21 clear pairs rightly, so it doesn't predict selectivities. Its 22 activation energies are 30 kJ/mol (51%) too low on average. No molecule tested an oxidation, fluoride's attack on Si, or any bond of Si or Ge but Si–O, and nothing tested HfO₂, ZrO₂, a low-k film or any III–V compound but AlN. For Si–O bonds, ωB97M-V's barriers are 13 kJ/mol (19%) too high on average for four methylsiloxanes with H₃O⁺ and OH⁻, but 30 (30%) too low against six etch rates of silica. In our own tests, three new searches in place of the one, with an earlier and less thorough way of following them up, moved 102 barriers by 4 kJ/mol (6%) on average, 13 of them by over 10, and by at most 26. Converging and vibrating the structures again in a triple-zeta basis on every atom moved 21 smaller cases' barriers by 1.2 kJ/mol (1.4%) on average, and by at most 4. The forces leave out the grid's response. Adding it, on a finer grid, moved 34 structures' free energies by 0.3 kJ/mol on average (0.4% of a typical barrier), and by at most 3.", "separate_reactants": {"about": "The zero of every level is the cluster alone at 1 mol/L, and the etchant together with its waters at 1 mol/L, each in the continuum. The etchant's waters are arranged as in a further search, for forms with fewer hydrogen bonds, whose softer vibrations lower the free energy. ", "cluster": {"centre": "Si2", "centre's_charge": 1.85, "centre's_neighbours": [{"atoms": "Si2–O7", "group": "O(Si), which leaves", "length_ang": 1.66, "bond_order": 0.65, "charge": -1.03, "hydrogen_bonds_accepted": 0}, {"atoms": "Si2–O1", "group": "O", "length_ang": 1.563, "bond_order": 1.13, "charge": -1.21, "hydrogen_bonds_accepted": 0, "angle_from_the_leaving_atom": 115}, {"atoms": "Si2–O3", "group": "O(Si)", "length_ang": 1.662, "bond_order": 0.65, "charge": -1.03, "hydrogen_bonds_accepted": 0, "angle_from_the_leaving_atom": 105}, {"atoms": "Si2–O5", "group": "O(Si)", "length_ang": 1.666, "bond_order": 0.63, "charge": -1.03, "hydrogen_bonds_accepted": 0, "angle_from_the_leaving_atom": 103}], "highest_filled_eV": -9.798, "lowest_empty_eV": 0.889}, "etchant_with_its_waters": {"molecules": "HF₂⁻ + 3 H₂O", "highest_filled_eV": -11.33, "imaginary_modes_counted_as_real_per_cm": ["52i"]}}, "mechanism": "associative: the centre takes a new group, and the bond breaks afterwards", "lowest_path_found": [{"point": "the reactants' complex", "molecules": "Si₄H₁₀O₄ + 2 F⁻ + 3 H₂O", "free_energy_at_25_C_kJ_per_mol": {"ωB97M-V": 9.3, "PBE0-D3(BJ)": 7.0, "r²SCAN-D4": 0.0, "LC-ωPBE-D3(BJ)": 9.2, "ωB97M-V in C-PCM": 3.1}, "energy_without_thermal_terms_by_ωB97M-V_kJ_per_mol": -71.6, "centre": "Si2", "centre's_charge": 1.93, "centre's_neighbours": [{"atoms": "Si2–O7", "group": "O(Si), which leaves", "length_ang": 1.621, "bond_order": 0.72, "charge": -1.01, "hydrogen_bonds_accepted": 0}, {"atoms": "Si2–O1", "group": "OH", "length_ang": 1.608, "bond_order": 0.83, "charge": -0.96, "hydrogen_bonds_accepted": 0, "angle_from_the_leaving_atom": 112}, {"atoms": "Si2–O3", "group": "O(Si)", "length_ang": 1.642, "bond_order": 0.68, "charge": -1.01, "hydrogen_bonds_accepted": 1, "angle_from_the_leaving_atom": 106}, {"atoms": "Si2–O5", "group": "O(Si)", "length_ang": 1.627, "bond_order": 0.72, "charge": -1.01, "hydrogen_bonds_accepted": 0, "angle_from_the_leaving_atom": 110}]}, {"point": "saddle 1", "what": "Between the two ends of its descents, Si2–F10 forms.", "unstable_mode_per_cm": "144i", "that_mode_mostly_changes": ["Si2–F10"], "free_energy_at_25_C_kJ_per_mol": {"ωB97M-V": 21.6, "PBE0-D3(BJ)": 32.3, "r²SCAN-D4": 15.5, "LC-ωPBE-D3(BJ)": 31.9, "ωB97M-V in C-PCM": 14.0}, "energy_without_thermal_terms_by_ωB97M-V_kJ_per_mol": -72.2, "centre": "Si2", "centre's_charge": 1.89, "centre's_neighbours": [{"atoms": "Si2–O7", "group": "O(Si), which leaves", "length_ang": 1.645, "bond_order": 0.71, "charge": -1.01, "hydrogen_bonds_accepted": 0}, {"atoms": "Si2–O1", "group": "OH", "length_ang": 1.645, "bond_order": 0.75, "charge": -0.9, "hydrogen_bonds_accepted": 1, "angle_from_the_leaving_atom": 118}, {"atoms": "Si2–O3", "group": "O(Si)", "length_ang": 1.645, "bond_order": 0.69, "charge": -1.01, "hydrogen_bonds_accepted": 0, "angle_from_the_leaving_atom": 117}, {"atoms": "Si2–O5", "group": "O(Si)", "length_ang": 1.682, "bond_order": 0.63, "charge": -1.03, "hydrogen_bonds_accepted": 0, "angle_from_the_leaving_atom": 99}, {"atoms": "Si2–F10", "group": "F", "length_ang": 2.184, "bond_order": 0.22, "charge": -0.66, "hydrogen_bonds_accepted": 2, "angle_from_the_leaving_atom": 81}]}, {"point": "intermediate 1", "what": "an adduct", "molecules": "Si₄H₁₀O₄F⁻ + F⁻ + 3 H₂O", "free_energy_at_25_C_kJ_per_mol": {"ωB97M-V": 1.5, "PBE0-D3(BJ)": 9.4, "r²SCAN-D4": -3.5, "LC-ωPBE-D3(BJ)": 8.8, "ωB97M-V in C-PCM": -8.6}, "energy_without_thermal_terms_by_ωB97M-V_kJ_per_mol": -91.9, "centre": "Si2", "centre's_charge": 1.88, "centre's_neighbours": [{"atoms": "Si2–O7", "group": "O(Si), which leaves", "length_ang": 1.678, "bond_order": 0.66, "charge": -1.02, "hydrogen_bonds_accepted": 0}, {"atoms": "Si2–O1", "group": "OH", "length_ang": 1.673, "bond_order": 0.7, "charge": -0.9, "hydrogen_bonds_accepted": 1, "angle_from_the_leaving_atom": 120}, {"atoms": "Si2–O3", "group": "O(Si)", "length_ang": 1.765, "bond_order": 0.52, "charge": -1.03, "hydrogen_bonds_accepted": 0, "angle_from_the_leaving_atom": 91}, {"atoms": "Si2–O5", "group": "O(Si)", "length_ang": 1.678, "bond_order": 0.66, "charge": -1.02, "hydrogen_bonds_accepted": 0, "angle_from_the_leaving_atom": 118}, {"atoms": "Si2–F9", "group": "F", "length_ang": 1.75, "bond_order": 0.46, "charge": -0.63, "hydrogen_bonds_accepted": 1, "angle_from_the_leaving_atom": 88}]}, {"point": "saddle 2", "what": "Between the two ends of its descents, Si2–O7 breaks.", "unstable_mode_per_cm": "161i", "that_mode_mostly_changes": ["Si2–O7"], "free_energy_at_25_C_kJ_per_mol": {"ωB97M-V": 52.6, "PBE0-D3(BJ)": 57.1, "r²SCAN-D4": 42.4, "LC-ωPBE-D3(BJ)": 61.7, "ωB97M-V in C-PCM": 41.5}, "energy_without_thermal_terms_by_ωB97M-V_kJ_per_mol": -41.1, "centre": "Si2", "centre's_charge": 1.94, "centre's_neighbours": [{"atoms": "Si2–O7", "group": "O(Si), which leaves", "length_ang": 2.419, "bond_order": 0.18, "charge": -1.05, "hydrogen_bonds_accepted": 2}, {"atoms": "Si2–O1", "group": "OH", "length_ang": 1.626, "bond_order": 0.78, "charge": -0.91, "hydrogen_bonds_accepted": 1, "angle_from_the_leaving_atom": 84}, {"atoms": "Si2–O3", "group": "O(Si)", "length_ang": 1.63, "bond_order": 0.7, "charge": -1.01, "hydrogen_bonds_accepted": 0, "angle_from_the_leaving_atom": 82}, {"atoms": "Si2–O5", "group": "O(Si)", "length_ang": 1.627, "bond_order": 0.73, "charge": -1.01, "hydrogen_bonds_accepted": 0, "angle_from_the_leaving_atom": 81}, {"atoms": "Si2–F9", "group": "F", "length_ang": 1.653, "bond_order": 0.56, "charge": -0.62, "hydrogen_bonds_accepted": 0, "angle_from_the_leaving_atom": 178}]}, {"point": "the products' complex", "molecules": "Si₃H₆O₃F⁻ + SiH₄O + F⁻ + 3 H₂O", "free_energy_at_25_C_kJ_per_mol": {"ωB97M-V": 18.5, "PBE0-D3(BJ)": 14.4, "r²SCAN-D4": 7.1, "LC-ωPBE-D3(BJ)": 21.5, "ωB97M-V in C-PCM": 10.1}, "energy_without_thermal_terms_by_ωB97M-V_kJ_per_mol": -63.9, "centre": "Si2", "centre's_charge": 1.94, "centre's_neighbours": [{"atoms": "Si2–O7", "group": "OH(Si), which leaves", "length_ang": 3.572, "bond_order": 0, "charge": -0.93, "hydrogen_bonds_accepted": 1}, {"atoms": "Si2–O1", "group": "O", "length_ang": 1.573, "bond_order": 0.96, "charge": -1.04, "hydrogen_bonds_accepted": 3}, {"atoms": "Si2–O3", "group": "O(Si)", "length_ang": 1.633, "bond_order": 0.7, "charge": -1.02, "hydrogen_bonds_accepted": 0}, {"atoms": "Si2–O5", "group": "O(Si)", "length_ang": 1.633, "bond_order": 0.7, "charge": -1.02, "hydrogen_bonds_accepted": 0}, {"atoms": "Si2–F9", "group": "F", "length_ang": 1.623, "bond_order": 0.6, "charge": -0.6, "hydrogen_bonds_accepted": 0}]}], "barrier": {"at_25_C_kJ_per_mol": {"ωB97M-V": 52.6, "PBE0-D3(BJ)": 57.1, "r²SCAN-D4": 45.8, "LC-ωPBE-D3(BJ)": 61.7, "ωB97M-V in C-PCM": 50.1}, "range_over_the_methods_kJ_per_mol": 15.9, "that_range_as_percent_of_ωB97M-V's_barrier": 30, "by_ωB97M-V_it_runs": "from the separate reactants to saddle 2", "its_parts_by_ωB97M-V_kJ_per_mol": {"energy_in_a_vacuum": 142.5, "the_continuum": -183.6, "zero_point_energy": 21.0, "thermal_enthalpy": -10.3, "minus_T_times_entropy": 83.0}, "the_same_rise_by_the_structures'_B3LYP-D4_kJ_per_mol": 66.5}, "rates": [{"celsius": 25, "barrier_by_ωB97M-V_kJ_per_mol": 52.6, "log10_of_the_rate_per_second_with_1_mol_per_L_of_etchant": {"ωB97M-V": 3.6, "PBE0-D3(BJ)": 2.8, "r²SCAN-D4": 4.8, "LC-ωPBE-D3(BJ)": 2.0, "ωB97M-V in C-PCM": 4.0}, "log10_of_the_dilute_rate_constant_from_the_separate_reactants_by_ωB97M-V_L_per_mol_s": 3.6}, {"celsius": 80, "barrier_by_ωB97M-V_kJ_per_mol": 66.5, "log10_of_the_rate_per_second_with_1_mol_per_L_of_etchant": {"ωB97M-V": 3.0, "PBE0-D3(BJ)": 2.4, "r²SCAN-D4": 4.5, "LC-ωPBE-D3(BJ)": 1.7, "ωB97M-V in C-PCM": 4.7}}], "net_reaction": {"about": "That bond's reaction with the neutral reagent, between separate molecules in the continuum with no explicit water, each at 1 mol/L but for water, which is pure. Against eight measured equilibria, ωB97M-V's net reactions are 28 kJ/mol (109%) too favourable for the four in which HF replaces a borate's OH, and 6 (47%) off on average for the rest. Against the NBS tables (Wagman et al., J. Phys. Chem. Ref. Data 11, Suppl. 2, 1982), ωB97M-V in SMD hydrates a lone HF 14 kJ/mol (43%) too weakly, and a water 4 kJ/mol (16%) too strongly, which by itself makes the side with HF too high.", "smiles": "F + [O-][Si](O[SiH3])(O[SiH3])O[SiH3] >> O[SiH3] + [O-][Si](F)(O[SiH3])O[SiH3]", "free_energy_at_25_C_kJ_per_mol": {"ωB97M-V": -36.9, "PBE0-D3(BJ)": -34.9, "r²SCAN-D4": -39.2, "LC-ωPBE-D3(BJ)": -33.4, "CCSD(T)": -36.3, "ωB97M-V in C-PCM": -35.6}, "energy_without_thermal_terms_by_ωB97M-V_kJ_per_mol": -31.2}, "other_saddles_or_held_points": {"about": "These are the structures' own B3LYP-D4 energies, with no thermal terms, above the reactants' complex. None is on the paths above.", "list": [{"between": ["the products' complex", "an adduct"], "is_a_saddle": true, "energy_kJ_per_mol": 76.8, "changing_bonds_ang": ["Si–O 2.12", "O–H 1.08", "F–H 1.32"]}, {"between": ["intermediate 1", "an adduct"], "is_a_saddle": true, "energy_kJ_per_mol": 84.4, "changing_bonds_ang": ["O–H 1.23", "F–H 1.11", "O–H 1.25", "O–H 1.04", "O–H 1.52", "O–H 1.20"]}]}, "starts_in_the_search": 9328, "doubts": ["With a charge of -2, the continuum's errors are likely to be much larger than usual."], "series": ["Si(OSiH₃)₂R–OSiH₃, in which what changes is the group R on the centre", "Si(OSiH₃)₂(O⁻)–OSiH₃ with each etchant"], "structures_ang": {"the separate cluster": ["O -0.951 -1.653 2.028", "Si -0.443 -0.496 1.109", "O -1.613 0.626 0.743", "Si -1.959 1.651 -0.491", "O 0.141 -0.970 -0.378", "Si 0.017 -2.242 -1.405", "O 0.812 0.387 1.742", "Si 2.235 1.017 1.222", "H -2.246 0.897 -1.738", "H -3.155 2.440 -0.113", "H -0.825 2.576 -0.747", "H 0.744 -1.900 -2.650", "H 0.616 -3.464 -0.810", "H -1.405 -2.522 -1.732", "H 2.035 1.867 0.020", "H 3.200 -0.060 0.885", "H 2.796 1.846 2.315"], "the reactants' complex": ["O 0.046 0.960 2.113", "Si -0.048 1.123 0.516", "O -1.294 0.266 -0.126", "Si -2.912 -0.008 0.095", "O -0.289 2.699 0.195", "Si -0.688 3.842 -0.920", "O 1.295 0.599 -0.226", "Si 2.333 0.639 -1.500", "F 0.896 -3.267 -0.386", "F 0.627 -1.242 3.034", "O -0.855 -2.945 1.579", "O 2.536 -2.189 1.387", "O -0.225 -1.676 -2.088", "H -3.273 -1.207 -0.692", "H -3.200 -0.229 1.532", "H -3.680 1.164 -0.388", "H 0.422 3.997 -1.892", "H -0.913 5.119 -0.206", "H -1.921 3.441 -1.639", "H 1.622 1.063 -2.730", "H 2.920 -0.706 -1.686", "H 3.413 1.612 -1.207", "H 0.290 0.038 2.513", "H -0.235 -3.098 0.821", "H -0.362 -2.315 2.157", "H 1.883 -1.818 2.027", "H 1.968 -2.597 0.684", "H -0.583 -0.971 -1.523", "H 0.226 -2.293 -1.444"], "saddle 1": ["O 0.185 -1.709 -0.381", "Si 1.154 -0.481 0.130", "O 0.717 0.390 1.455", "Si -0.269 1.642 1.859", "O 2.326 -1.430 0.875", "Si 3.014 -1.405 2.358", "O 2.101 0.271 -0.983", "Si 1.841 1.437 -2.123", "F -3.717 -1.014 -1.073", "F -0.351 0.789 -0.814", "O -2.983 1.525 -0.890", "O -2.402 -1.923 1.012", "O -1.500 -1.028 -2.442", "H -1.699 1.280 1.758", "H 0.012 2.867 1.077", "H 0.028 1.935 3.286", "H 3.637 -0.090 2.658", "H 4.075 -2.443 2.380", "H 2.033 -1.715 3.430", "H 1.423 2.735 -1.549", "H 3.177 1.645 -2.747", "H 0.923 1.008 -3.203", "H -0.435 -1.526 -1.128", "H -3.347 0.604 -0.945", "H -2.016 1.368 -0.820", "H -1.480 -1.899 0.697", "H -2.927 -1.582 0.237", "H -1.135 -0.173 -2.132", "H -2.385 -1.076 -1.983"], "intermediate 1": ["O 0.976 -0.709 -0.335", "Si -0.655 -0.538 -0.005", "O -0.318 -0.479 1.726", "Si 1.009 -0.628 2.653", "O -1.656 -1.869 0.195", "Si -2.119 -2.643 1.570", "O -1.359 0.985 0.042", "Si -1.545 2.019 1.307", "F -1.013 -0.593 -1.717", "F 2.061 1.737 -3.111", "O -0.564 1.643 -3.292", "O 2.243 1.868 -0.486", "O 2.020 -0.826 -2.884", "H 2.006 0.449 2.407", "H 1.697 -1.935 2.469", "H 0.588 -0.536 4.077", "H -0.982 -3.260 2.297", "H -2.871 -1.760 2.496", "H -3.030 -3.736 1.141", "H -2.184 3.239 0.748", "H -2.441 1.477 2.358", "H -0.258 2.424 1.923", "H 2.059 0.165 -3.035", "H -0.771 0.874 -2.725", "H 0.425 1.718 -3.241", "H 1.844 1.005 -0.257", "H 2.196 1.878 -1.478", "H 1.235 -0.812 -1.282", "H 1.409 -1.158 -3.559"], "saddle 2": ["O 1.372 -0.538 1.425", "Si 1.145 -1.179 -0.053", "O 1.893 -0.459 -1.309", "Si 2.787 -0.748 -2.659", "O -0.218 -2.008 -0.377", "Si -1.851 -1.843 -0.525", "O -0.375 0.679 -0.350", "Si -0.364 1.378 -1.806", "F 2.135 -2.490 0.130", "F -1.283 1.657 3.420", "O 0.660 2.005 1.704", "O -0.674 -0.894 3.485", "O -2.581 1.554 1.108", "H 2.169 -1.829 -3.464", "H 2.832 0.502 -3.450", "H 4.166 -1.145 -2.283", "H -2.461 -1.289 0.700", "H -2.245 -1.057 -1.714", "H -2.360 -3.227 -0.711", "H -0.292 0.421 -2.951", "H 0.767 2.339 -1.995", "H -1.614 2.173 -2.028", "H 0.204 1.702 0.872", "H 1.164 0.426 1.583", "H -0.049 1.940 2.402", "H -0.928 0.069 3.490", "H 0.020 -0.943 2.802", "H -1.850 1.193 0.549", "H -2.171 1.610 2.007"], "the products' complex": ["O 0.136 -0.581 0.962", "Si 0.932 -1.708 0.206", "O 2.211 -1.180 -0.661", "Si 2.956 0.083 -1.403", "O 0.011 -2.629 -0.779", "Si -0.546 -2.898 -2.301", "O -1.708 0.645 -0.294", "Si -1.187 1.253 -1.733", "F 1.574 -2.773 1.249", "F -0.829 2.157 3.588", "O 1.106 1.849 1.808", "O -0.882 -0.491 3.498", "O -2.649 2.414 1.725", "H 2.904 -0.116 -2.871", "H 2.289 1.359 -1.055", "H 4.371 0.123 -0.962", "H -1.814 -2.159 -2.510", "H 0.454 -2.451 -3.301", "H -0.791 -4.351 -2.454", "H -0.195 0.335 -2.355", "H -0.545 2.584 -1.574", "H -2.359 1.391 -2.632", "H 0.844 0.966 1.456", "H -0.994 0.140 0.245", "H 0.416 2.028 2.497", "H -0.887 0.496 3.599", "H -0.507 -0.621 2.594", "H -2.347 1.810 1.017", "H -1.962 2.328 2.441"]}, "run_times": ["search by a learned potential (OrbMol-v2) plus a model of solvation (29 atoms): 961 s on 32 vCPUs (Intel Xeon).", "convergence of saddles, with the descents to their ends, by B3LYP-D4 in C-PCM water, in PySCF, 4 runs (29 atoms): 659 to 1,255 s each on 16 vCPUs (AMD EPYC).", "relaxation of the lowest candidates by B3LYP-D4 in C-PCM water, in PySCF, 3 runs (29 atoms): 647 to 691 s each on 16 vCPUs (AMD EPYC, Intel Xeon).", "vibrations by B3LYP-D4 in C-PCM water, in PySCF, 5 runs (29 atoms): 775 to 921 s each on 32 vCPUs (AMD EPYC, Intel Xeon).", "def2-TZVPD single points in PySCF, in four functionals in SMD water, and in ωB97M-V also in C-PCM and a vacuum, 7 runs (29 atoms): 649 to 788 s each on 8 vCPUs (AMD EPYC, Intel Xeon).", "search by a learned potential (OrbMol-v2) plus a model of solvation, 3 runs (12 to 17 atoms): 137 to 333 s each on 16 vCPUs (AMD EPYC).", "relaxation of the lowest candidates by B3LYP-D4 in C-PCM water, in PySCF (17 atoms): 194 s on 8 vCPUs (AMD EPYC).", "vibrations by B3LYP-D4 in C-PCM water, in PySCF, 2 runs (13 to 17 atoms): 131 to 347 s each on 16 vCPUs (AMD EPYC).", "relaxation of the lowest candidates by B3LYP-D4 in C-PCM water, in PySCF, 4 runs (2 to 13 atoms): 12 to 177 s each on 4 vCPUs (AMD EPYC).", "vibrations by B3LYP-D4 in C-PCM water, in PySCF, 3 runs (2 to 12 atoms): 7 to 189 s each on 4 vCPUs (AMD EPYC).", "search by a learned potential (OrbMol-v2) plus a model of solvation, 2 runs (2 to 6 atoms): 11 to 18 s each on 4 vCPUs (AMD EPYC).", "def2-TZVPD single points in PySCF, in four functionals in SMD water, and in ωB97M-V also in C-PCM and a vacuum, 5 runs (2 to 17 atoms): 11 to 318 s each on 4 vCPUs (AMD EPYC, Intel Xeon)."]}